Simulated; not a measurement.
{"formula": "Ba7BiTe5", "space_group": "Cmcm", "property": "relaxed structure and formation energy", "method": {"name": "r²SCAN+rVV10", "program": "dft", "known_error": "On compounds with a large volume per atom in our tests, it missed measured formation enthalpies by 0.06 eV per atom and volumes by 1.7% on average. Its competing phases and elements may have used any of our builds. Put on one zero, their energies agreed within 0.13 meV per atom in nine of ten, but about one magnetic run in fifty ended in another state."}, "notes": ["The values with spin–orbit coupling rest on a further run, with no atom moved and the spins started along c. All the others leave it out.", "The hull is built from a list of measured and predicted phases of these elements, in the same method. Most of those were relaxed by a learned potential and then loosely by DFT, which in a few left the potential's cell as it was.", "Without spin–orbit coupling, which lowers free atoms of Tl, Pb, Bi and Po, the cohesive energy is too high.", "A label such as Ba1 counts that element's sites, in the structure's order.", "The formation energy is relative to bcc Ba, rhombohedral Bi and trigonal Te.", "Our list of phases has no other structure of this formula, so none was compared.", "r²SCAN+rVV10 can give a metal moments that are too large, or that the real one lacks, and can choose the wrong order."], "caution": "Some of these results are doubtful; see the notes after them.", "values": {"formation_energy_eV_per_atom": -1.825, "energy_above_hull_meV_per_atom": 40, "cohesive_energy_eV_per_atom": 4.18, "band_gap_eV": 0.0, "states_at_fermi_level_per_eV_per_atom": 0.17, "unenhanced_sommerfeld_coefficient_mJ_per_K2_per_mol_of_atoms": 0.4, "density_g_per_cm3": 5.15, "volume_Å3_per_atom": 44.84, "magnetic_order": "ferromagnetic", "kind_of_order_is_decided_in_this_method": false, "net_moment_μB_per_formula_unit": 0.94, "formation_energy_with_spin_orbit_eV_per_atom": -1.818, "band_gap_with_spin_orbit_eV": 0.0, "states_at_fermi_level_with_spin_orbit_per_eV_per_atom": 0.17, "dimensions_of_bonding": 3, "is_polar": false, "nearest_neighbours_Å": {"Ba–Te": 3.43, "Ba–Bi": 3.56}, "neighbours": {"Ba1": "2 Te at 3.43 Å and 2 Bi at 3.56 Å [BaTe₂Bi₂, with angles of 88, 108 and 129°]", "Ba2": "5 Te (2 at 3.46, 2 at 3.49 and 1 at 3.53 Å) and 1 Bi at 4.43 Å [BaTe₅ square pyramid]", "Ba3": "3 Te (1 at 3.43 and 2 at 3.52 Å) and 2 Bi at 3.67 Å [BaTe₃, with angles of 89 and 90°]", "Ba4": "6 Te at 3.45 to 3.51 Å [BaTe₆ octahedron]", "Bi": "8 Ba (2 at 3.56, 4 at 3.67 and 2 at 4.43 Å)", "Te1 and Te2": "6 Ba at 3.43 to 3.53 Å", "Te3": "6 Ba at 3.43 to 3.52 Å"}, "shortest_distances_of_other_pairs_Å": {"Ba–Ba": 3.98}, "lowest_mixture_of_other_formulas": [{"formula": "BaTe", "space_group": "Fm-3m", "share_of_atoms": 0.692, "formation_energy_eV_per_atom": -2.114, "structure_is_from": "the Materials Project"}, {"formula": "Ba4Bi2Te", "space_group": "I-42d", "share_of_atoms": 0.269, "formation_energy_eV_per_atom": -1.491, "structure_is_from": "our own calculations"}, {"formula": "Ba", "share_of_atoms": 0.038}], "energy_above_that_mixture_meV_per_atom": 40}, "structure": {"cell": {"a": 4.962, "b": 16.176, "c": 29.049}, "sites": [["Ba", "4c", 0, 0.4565, 0.25], ["Ba", "8f", 0, 0.0892, 0.6108], ["Ba", "8f", 0, 0.186, 0.1815], ["Ba", "8f", 0, 0.3631, 0.5356], ["Bi", "4c", 0, 0.7986, 0.25], ["Te", "4a", 0, 0, 0], ["Te", "8f", 0, 0.2743, 0.074], ["Te", "8f", 0, 0.4522, 0.6433]], "relaxed_in": "r²SCAN+rVV10", "before_relaxation": {"source": "a calculated one from the Alexandria database", "space_group": "Cmcm", "cell": {"a": 4.997, "b": 16.386, "c": 29.314}, "sites": [["Ba", "4c", 0, 0.4499, 0.25], ["Ba", "8f", 0, 0.089, 0.6089], ["Ba", "8f", 0, 0.1855, 0.1797], ["Ba", "8f", 0, 0.3635, 0.536], ["Bi", "4c", 0, 0.7954, 0.25], ["Te", "4a", 0, 0, 0], ["Te", "8f", 0, 0.2741, 0.0736], ["Te", "8f", 0, 0.454, 0.645]]}}, "notes_on_the_results": {"notes": ["DFT reaches this structure both by itself and after a learned potential has taken the relaxation's first steps. No distortion of lower symmetry was looked for, except any that an order of spins or orbitals brings, so the crystal may be unstable against one.", "The states at the Fermi level are averaged over about 0.1 eV. Its bands overlap so little that this average may be what gives it most of them, so they and the Sommerfeld coefficient are only rough.", "Through its 2 to 6 Te, each Ba shares edges with 0 to 12 Ba, and corners with 6 to 10 Ba (Ba–Te–Ba 88 to 180°). That count leaves out Bi.", "The magnetic order is undecided, since a rougher run with opposed spins, which are slight within the atomic spheres, ended near or below parallel spins and wasn't followed up.", "It has no gap, as the valence and conduction bands overlap, by at least 0.12 eV.", "With spin–orbit coupling it has no gap, as the valence and conduction bands, of both spins together, overlap by at least 0.09 eV. Without it there is none, as they overlap by at least 0.10 eV. The two overlaps come from different k-points, so a change in them needn't all be the coupling's.", "Its bands, in r²SCAN+rVV10, touch or overlap only slightly, and that functional can close a real gap."]}, "run_times": {"relaxation_and_ground_state": ["The learned potential PET-MAD, first guess at the structure, which DFT may not use (26 atoms): 17 s on 4 vCPUs (Intel Xeon).", "r²SCAN+rVV10 single point, 12 runs: from 11 s (26 atoms, 40 k-points, light settings) to 2.1 min (52 atoms, 24 k-points, spin-polarised, light settings) on 16 vCPUs (Intel Xeon), summing to 8.0 min.", "r²SCAN+rVV10 relaxation, 5 runs (26 atoms): from 34 s (20 k-points, spin-polarised, 5 steps) to 2.1 min (40 k-points, 8 steps) on 16 vCPUs (Intel Xeon), summing to 6.4 min.", "r²SCAN+rVV10 single point with band energies, 3 runs (26 atoms, 80 k-points, spin-polarised): from 48 s (bands at 15 k-points) to 2.0 min (bands at 62 k-points) on 16 vCPUs, summing to 4.0 min.", "r²SCAN+rVV10 single point with density of states (26 atoms, 20 k-points, 160-point k-mesh for the density of states, spin-polarised): 62 s on 16 vCPUs (Intel Xeon).", "r²SCAN+rVV10+SOC single point with density of states (26 atoms, 20 k-points, 160-point k-mesh for the density of states): 4.5 min on 16 vCPUs (Intel Xeon).", "r²SCAN+rVV10+SOC single point with band energies (26 atoms, 20 k-points, bands at 15 k-points): 2.5 min on 16 vCPUs (Intel Xeon).", "Together these used 7.0 vCPU-hours."]}}